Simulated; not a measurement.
{"film": "amorphous InGaZnO₄ of low density (5.53 g/cm³)", "defect": "an oxygen vacancy", "series": "Oxygen vacancies in amorphous InGaZnO₄ of low density (5.53 g/cm³), from site to site", "method": "Plane-wave PAW DFT in our DFT code, at the one k-point (¼, ¼, ¼) and at the film's own fixed lattice. r²SCAN found the structures, with the middle of a smooth cutoff at 330 eV in the searches and then at 540 eV. HSE06, DD-PBE0 and HISS are single points at those structures, at 510 eV. DD-PBE0 has 1/ε∞ = 0.292 of exact exchange, by the film's calculated ε∞, and HISS is a double range-separated hybrid. An even number of electrons was relaxed without spin, and then tested for a lower magnetic state in r²SCAN, but in the hybrids only at saddles with a narrow gap. \"HSE06, relaxed\" is no single point, but has each structure converged again in HSE06. At each charge DFT relaxed starting structures about the site, and for a full shell that stayed there a learned potential proposed more. The lowest form at the site was taken, which needn't be the lowest in the cell. Where hops were searched, it then settled, step by step, into any lower minimum that it reaches with its electrons kept, either over less than 0.2 eV or, if that minimum is no hop away, by a way no higher than its lowest hop. Values are for the settled form unless they say otherwise. A vacancy lies at that O site of the perfect film which is left over when all O are matched to those by the least movement, so it can move while trapped electrons stay on some of the same metals. An ionised one often settles at another site, and its main level then includes that move. Annealing, which wasn't done, would let an ionised one find lower sites and the glass close up further about it, and so raise its levels. A formation energy has the Fermi level at the conduction edge, counts O from ½O₂ and H from ½H₂ at rest, and has Kumagai and Oba's correction for a charge's images. A level (q/q′) is the Fermi level at which those charges tie. Levels are counted from the same method's conduction edge in the perfect cell, with its atoms at rest, so a negative one is in the gap and a positive one in the band. That edge is at Γ, from a 2×2×2 mesh. Electrons that spread over more than a quarter of the atoms are the band's, and give no value. Atoms' shares and charges, lengths and harmonic wavenumbers are r²SCAN's. A free energy adds the ideal gas and three modes for each atom that comes or goes, and no other change in the film's vibrations or edges. To see whether the glass itself had relaxed, each full shell's form was undone, with any missing O put back in the best of up to 25 holes. A form one hop away wasn't, and may include such a gain. It's the end of one of the lowest few hops, and others may end lower. In, Ga and Zn count as bonded to O within 2.65, 2.35 and 2.5 Å, and to H within 2.45, 2.2 and 2.25. A bond to O is broken or made if it passes that by 0.15 Å on both sides. Coordinates are in Å from the O, the vacant site, the H or the middle of two H.", "film's_making": "The film is modelled by 8 cubic, periodic and stoichiometric cells of 168 atoms, with no surface and no hydrogen of their own. A learned potential cooled each from a melt, at 10 K/ps from 1,900 to 700 K, in a swollen box that it then released, which left it less dense, with wider voids. r²SCAN relaxed the cells to zero pressure, though a cube keeps a shear stress of about 1 GPa, and aged them: it put a vacancy (neutral, and +2) or a proton at each O, or a hydride beside each metal atom, relaxed, undid that and relaxed again, and kept any form that was over 0.04 eV lower with no O–O or metal–metal bond. A wider search can still find lower ones. A sputtered or ALD film isn't made so, and its structure may differ.", "known_errors": "At 34 sites r²SCAN's search was repeated with twice the effort and another seed. Of their 60 forms, 49 kept their energy within 0.05 eV. Seven came out lower, by up to 0.4 eV (about 30% of r²SCAN's gap), and four higher, by up to 0.75. Forms in five compositions were relaxed again in cells eight times as large, in r²SCAN at the lower cutoff and with no new search. Some bare vacancies then gave their electrons to the band, and fell by 0.4 to 1.5 eV (30% of r²SCAN's gap or more), so the small cell can hold forms that a film wouldn't. They were all three neutral ones whose filled level lay within 0.3 eV of the conduction edge, three of 13 from there to 0.7, and seven of nine at +1 within 0.6, but none of 13 deeper forms. With electrons kept at the defect, 39 levels moved by 0.05 eV (root mean square; 4% of that gap), and 81 formation energies by 0.06, but 20 others, in which more than five atoms move over 0.5 Å, by 0.18 (15%). At the same structures, 16 r²SCAN levels differed in VASP by 0.04 eV, and 40 formation energies by 0.07 (root mean squares; 3 and 5% of the gap). From each method's conduction edge, 29 levels lay on average 0.57 eV higher in r²SCAN than in the RPA with G₀W₀'s edge, and 0.40 higher in HSE06 (19 and 14% of G₀W₀'s gap). DD-PBE0's and HISS's differed from the RPA's by 2 and 5% of it (root mean squares), though their gaps are 17% wider. Where the ionised vacancy barely stays at its site, how far it settles depends on the search. ", "lab_check": "We found no measured thermodynamic level or formation energy of this defect in an amorphous film, so those and their trends with composition are unchecked. In crystalline ZnO, each method makes the vacancy deep, with no stable +1 charge, as is observed. Its filled level's depth there was 32% (1.0 eV) less than its absorption peak's energy in HSE06, which misses our bar of 0.8 eV, and 9 to 11% less in DD-PBE0 and HISS. With no bar set, 53 neutral vacancies' filled levels in amorphous InGaZnO₄ were compared with the mean optical depths of states in two sorts of transistor, which were put down to vacancies only by comparison with DFT. On average HSE06's were 17 and 31% too shallow, DD-PBE0's 36 and 13% too deep, and HISS's within 15%. HSE06's gap of amorphous InGaZnO₄ is 21% under measured ones, and DD-PBE0's and HISS's are 8 to 9% over.", "cell": {"atoms": "In24 Ga24 Zn24 O96", "side_Å": 13.19, "film's_density_g/cm³": 5.53}, "site": "cell 8, site 85 (In2Zn), an O that was chosen at random, apart from its cell's others", "that_O_in_the_perfect_film": {"its_metals_(and_how_many_O_each_has)": "Zn at 1.96 Å (4 O), In at 2.05 Å (6 O), In at 2.07 Å (6 O)", "Bader_charge_e": -1.26, "electron's_potential_energy_over_the_mean_at_O_eV": 0.57, "atoms_within_3.5_Å_xyz": "O 0.00 0.00 0.00; Zn 1.91 0.44 0.05; In -0.67 -1.93 -0.07; In -0.76 1.71 -0.90; O 1.37 2.31 -0.33; O 1.11 -2.61 0.98; O -0.13 1.10 -2.81; O -2.62 -1.53 0.91; O -2.17 -1.44 -1.91; O 2.71 0.19 1.85; O -2.06 2.50 1.05"}, "cell's_gap_eV": {"r²SCAN": 1.25, "HSE06": 2.37, "DD-PBE0": 3.49, "HISS": 3.29, "HSE06, relaxed": 2.42}, "calculated_static_permittivity_in_the_correction": 11.0, "charges": [{"charge": "+2", "starting_structures": "27, of which 1 went to another place or bonding", "film's_change": {"furthest_move": "O by 0.79 Å", "move_over_0.5_Å": "1 O and 1 Zn", "bonds_broken": "1 Ga–O and 1 Zn–O"}, "atoms_within_3.5_Å_xyz": "In -0.75 -2.09 -0.15; In -0.97 1.94 -0.98; O -2.19 -0.91 0.71; O 1.18 2.15 -0.32; Zn 2.46 0.81 0.12; O 1.12 -2.39 0.78; O -0.21 1.06 -2.67; O -2.10 -1.49 -1.96; O -2.01 2.48 0.91; O 2.76 0.19 1.88", "formation_energy_eV": {"r²SCAN": 3.9, "HSE06": 4.18, "DD-PBE0": 5.18, "HISS": 5.28, "HSE06, relaxed": 4.23}, "of_which_the_images'_correction_in_r²SCAN_eV": 0.46, "a_lower_form_one_hop_away": {"hop": "the vacancy moves", "barrier_in_r²SCAN_eV": 0.3, "formation_energy_eV": {"r²SCAN": 3.63, "HSE06": 3.85, "DD-PBE0": 4.85, "HISS": 4.94, "HSE06, relaxed": 3.9}}}, {"charge": "+1", "starting_structures": "4, of which 1 gave electrons to the conduction band", "trapped_electrons": {"of_the_highest_filled_level": "In with 5 O has 21% (and gains 0.31 e), In with 5 O has 17% (and gains 0.26 e)", "closest_of_those_metals": "In–In at 3.74 Å, against 3.73 in the perfect film"}, "film's_change": {"furthest_move": "Zn by 0.73 Å", "move_over_0.5_Å": "1 Zn"}, "trapped_electrons'_Kohn–Sham_level_eV": {"r²SCAN": -0.57, "HSE06": -1.02, "DD-PBE0": -1.94, "HISS": -1.44, "HSE06, relaxed": -1.12}, "formation_energy_eV": {"r²SCAN": 3.84, "HSE06": 3.97, "DD-PBE0": 4.53, "HISS": 4.79, "HSE06, relaxed": 4.0}, "of_which_the_images'_correction_in_r²SCAN_eV": 0.14}, {"charge": "0", "starting_structures": "27", "trapped_electrons": {"of_the_highest_filled_level": "In with 3 O has 28% (and gains 0.81 e), In with 5 O has 13% (and gains 0.36 e)", "closest_of_those_metals": "In–In at 3.14 Å, against 3.73 in the perfect film"}, "film's_change": {"furthest_move": "Zn by 1.52 Å", "move_over_0.5_Å": "2 Zn, 1 In and 1 O", "bonds_broken": "2 In–O", "bonds_made": "2 Zn–O"}, "atoms_within_3.5_Å_xyz": "In -0.34 1.31 -0.78; In -0.70 -1.75 -0.17; O 1.65 2.25 -0.26; O 1.07 -2.46 0.87; O 0.34 0.79 -2.82; O -2.66 -1.48 0.91; O -2.17 -1.43 -1.92; O 2.77 0.23 1.95; Zn 3.18 1.22 0.31; Zn 2.15 -1.60 2.16", "trapped_electrons'_Kohn–Sham_level_eV": {"r²SCAN": -1.08, "HSE06": -1.68, "DD-PBE0": -2.64, "HISS": -2.18, "HSE06, relaxed": -1.78}, "formation_energy_eV": {"r²SCAN": 3.45, "HSE06": 3.21, "DD-PBE0": 3.3, "HISS": 3.64, "HSE06, relaxed": 3.21}}], "level_(+2/0)_from_the_conduction_edge_eV": {"r²SCAN": -0.22, "HSE06": -0.48, "DD-PBE0": -0.94, "HISS": -0.82, "HSE06, relaxed": -0.51}, "that_level_with_the_lower_forms_one_hop_away_eV": {"r²SCAN": -0.09, "HSE06": -0.32, "DD-PBE0": -0.78, "HISS": -0.65, "HSE06, relaxed": -0.35}, "stable_charge_at_the_conduction_edge,_before_any_hop": {"r²SCAN": "0", "HSE06": "0", "DD-PBE0": "0", "HISS": "0", "HSE06, relaxed": "0"}, "those_methods_agree_on_it": true, "levels_with_every_charge_at_the_chosen_site_eV": {"(+2/+1)": {"r²SCAN": -0.05, "HSE06": -0.2, "DD-PBE0": -0.65, "HISS": -0.49, "HSE06, relaxed": -0.22}, "(+1/0)": {"r²SCAN": -0.39, "HSE06": -0.76, "DD-PBE0": -1.23, "HISS": -1.15, "HSE06, relaxed": -0.79}}, "correlation_energy_U_there,_the_second_electron's_level_less_the_first's_eV": {"r²SCAN": -0.34, "HSE06": -0.55, "DD-PBE0": -0.58, "HISS": -0.65, "HSE06, relaxed": -0.57}, "notes": ["At charge +1, in r²SCAN, the highest filled level lies over the conduction edge or within 0.6 eV of it, so in a larger cell the band may take its electrons."], "note_on_the_runs": "A run of rough relaxations has up to four, with the time of all and the steps of the longest.", "run_times": ["rough r²SCAN relaxations of a search, in our DFT code, 26 runs (167 to 168 atoms): 42 to 769 s each on 8 vCPUs (AMD EPYC, Intel Xeon).", "relaxations with a learned potential, and not DFT, 2 runs (167 atoms): 6 to 7 s each on one shared H100.", "r²SCAN relaxation and single point, in our DFT code, 4 runs (167 to 168 atoms): 212 to 468 s each on 8 vCPUs (AMD EPYC).", "single points in HSE06, DD-PBE0, HISS, with the search for lower states, in our DFT code, 4 runs (167 to 168 atoms): 43 to 107 s each on one H200.", "HSE06 relaxation and single point, in our DFT code, 4 runs (167 to 168 atoms): 26 to 51 s each on one H200.", "rough r²SCAN relaxations of a search, in our DFT code (167 atoms): 514 s on 4 vCPUs (Intel Xeon).", "the molecule O₂ in each method, in our DFT code (2 atoms): 229 s on 8 vCPUs (AMD EPYC).", "r²SCAN force constants by finite differences, in our DFT code (168 atoms): 240 s on 8 vCPUs (AMD EPYC).", "single points in r²SCAN, HSE06, DD-PBE0, HISS, with the search for lower states, in our DFT code (168 atoms): 132 s on one H200.", "single points in HSE06, with the search for lower states, in our DFT code (168 atoms): 52 s on one H200."]}